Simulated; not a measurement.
{"formula": "BaPdTe", "space_group": "I4_1md", "property": "point defect", "of": {"defect": "Sb on Te's site"}, "method": {"name": "r²SCAN+rVV10 supercell at one k-point, searched from several starting structures in PBEsol, corrected for its size, and set against HSE06's band edges", "program": "VASP 6.6.1, with our DFT code for the band edges and the permittivity, and pydefect 0.10.1 for the correction", "known_error": "Twenty-four acceptors' levels were 0.26 eV from measured ones on average, and mostly too deep; formation energies were 0.5 eV off for Schottky and Frenkel pairs, nearly all in halides, and a like calculation of neutral oxygen vacancies was 0.8 eV off."}, "notes": ["Charges from +1 to −1 were calculated, in a supercell of 54 atoms whose images lie 12.8 Å apart. There, at one mean-value k-point, away from Γ, VASP relaxed eight defect structures with PBEsol, and then, with r²SCAN+rVV10, the best at each charge that the defect held. A relaxation stops, often at its first step in the second functional, once it is predicted to gain under 4 meV more in the first or 8 meV in the second, and that gain is counted. One that runs out of steps may have up to 50 meV left. The size correction (after Kumagai and Oba) uses a static permittivity of 16.5 to 17.1 by axis.", "Only the nearest neighbours are listed, so longer bonds may be left out.", "The remaining notes are on the crystal's structure and ground state.", "Without spin–orbit coupling, a narrow gap in r²SCAN+rVV10 of a compound of Sb, Te, Hg or Tl can be too wide as well as too narrow."], "caution": "Some of these results are doubtful; see the notes after them.", "values": {"host_band_gap_eV": 1.07, "stable_charges": [0, -1], "further_charges_may_be_stable": true, "transition_levels": [{"charges": "0/-1", "above_valence_band_eV": null, "below_conduction_band_eV": null}], "formation_energy_with_fermi_level_at_valence_band_top_eV": {"0": null, "-1": 1.55}, "formation_energy_with_fermi_level_in_mid_gap_eV": 1.01, "growth_for_these_energies": {"favours_the_defect": "most", "chemical_potentials_from_elements_at_0_K_eV": {"Sb": -2.0, "Te": -2.14}, "in_equilibrium_with": ["the phases into which the crystal would decompose, in its place", "elemental Pd", "solid BaTe from the Materials Project", "solid BaPd₅ from the Materials Project", "solid Pd₁₃Sb₂ (structure by analogy)"]}}, "structure": {"cell": {"a": 4.625, "c": 16.292}, "sites": [["Ba", "4a", 0, 0, 0], ["Pd", "4a", 0, 0, 0.4178], ["Te", "4a", 0, 0, 0.584]], "relaxed_in": "r²SCAN+rVV10", "starting_structure": "a calculated one from the Alexandria database"}, "ground_state": {"method": "r²SCAN+rVV10", "program": "our DFT code", "energy_above_hull_meV_per_atom": 60, "magnetic_order": "none"}, "notes_on_the_results": {"notes": ["Aligned by the mean electrostatic potential, HSE06's valence-band top lies 0.31 eV below r²SCAN+rVV10's, and its conduction-band bottom 0.18 eV above r²SCAN+rVV10's, whose gap is 0.59 eV with the supercell's settings. These values leave out spin–orbit coupling, which hardly changes the ground state's gap. Unless it is said below, a deep level stays put while those edges move, so its depth changes by that edge's shift.", "The level (0/−1) isn't settled: at a charge of 0, the search for a trapped hole found only one that is spread over many atoms, whose depth this method can't give. It isn't known whether the defect can turn positive.", "At a charge of −1, it has 3 Pd at 2.66 to 2.70 Å, where Te had 3 Pd at 2.69 Å.", "These energies put the crystal 60 meV per atom above its competing phases of other formulas, so it is taken as level with them, which narrows the chemical potentials' range or fixes them.", "These further numbers aren't settled. A state at a charge of 0 isn't counted, since a carrier might trap itself more deeply. If it is counted, then by r²SCAN+rVV10's own states, at +1, 0 and −1, (0/−1) lies 0.21 eV above the valence-band top. A carrier in a wide orbital is counted from its band edge there, and moves with it from r²SCAN to HSE06. The energy of so spread a hole depends on the cell. At its one k-point, the perfect crystal's highest filled level lies 0.01 eV below the valence-band top.", "These numbers aren't settled, and are only for information. With the Fermi level at the valence-band top, the formation energy came out at 1.53 eV or less at a charge of 0. A bound isn't a run's energy, but that of the next charge with a weakly bound carrier added.", "No growth is in equilibrium with so unstable a crystal. Its own atoms' chemical potentials are on average 0.06 eV higher than those that are used, and one element's may be many times that, which would shift the formation energies, but not the levels.", "The remaining notes are on the crystal's structure and ground state.", "Another structure of this formula, one from Alexandria in space group P6_3/mmc, lies 11 meV per atom below the crystal."]}, "run_times": {"this_property": ["Our DFT code, r²SCAN single point, 2 runs (6 atoms): 8 s (75 k-points) and 12 s (243 k-points) on 4 vCPUs (AMD EPYC).", "Our DFT code, r²SCAN single point with band energies, 3 runs (6 atoms, 147 k-points): from 10 s (bands at 9 k-points) to 23 s (bands at 87 k-points) on 4 vCPUs, summing to 43 s.", "Our DFT code, HSE06 single point with band energies (6 atoms, 147 k-points, bands at 5 k-points): 2.5 min on 16 vCPUs (AMD EPYC).", "Our DFT code, HSE06 single point (6 atoms, 147 k-points): 64 s on 16 vCPUs (Intel Xeon).", "Our DFT code, r²SCAN DFPT Γ-point phonons, permittivity and Born charges with their ground state (6 atoms, 243 k-points, further k-points of its own for the field's response): 82 s on 16 vCPUs (AMD EPYC).", "pydefect, finite-size charge corrections, 8 runs: 2 to 3 s each on 4 vCPUs (AMD EPYC), summing to 17 s.", "Its runs, timed or not, include those on the perfect crystal, and any on an element, but not those behind its hull of competing phases."]}}